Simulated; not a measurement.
{"formula": "Sr6PdCu", "space_group": "R-3", "property": "orbital make-up of the electronic states", "method": {"name": "r²SCAN, with Löwdin's projections of the states", "program": "our DFT code", "known_error": "In our tests on 61 crystals, our DFT code and VASP agreed within 0.05 eV on a centre and 1 point on a share nine times in ten, but another choice of orbitals often changes a share by 10 to 60% of itself, and typically moves a centre by 0.1 eV, or by 0.3 for an early metal's d and 0.7 for a metal's p."}, "notes": ["Our DFT code projects the states on free atoms' orbitals, made orthogonal by Löwdin's method, and our own script averages over energy, so counts and shares are approximate."], "caution": "Some of these results are doubtful; see the notes after them.", "values": {"filled_shells": null, "shares_at_the_fermi_level_percent": null}, "structure": {"cell": {"a": 7.519, "c": 21.668}, "sites": [["Sr", "18f", 0.003, 0.3429, 0.749], ["Pd", "3a", 0, 0, 0], ["Cu", "3b", 0, 0, 0.5]], "relaxed_in": "r²SCAN", "starting_structure": "a calculated one from the Alexandria database"}, "ground_state": {"method": "r²SCAN", "program": "our DFT code", "energy_above_hull_meV_per_atom": 38, "magnetic_order": "ferromagnetic", "kind_of_order_is_decided_in_this_method": false}, "notes_on_the_results": {"notes": ["A run for this analysis departs from the ground state's: a moment differs by 0.24 μB. So one of the two isn't converged, or they are in different states. For that reason its figures, which follow, don't count as the crystal's values. Filled states per atom, of the shells that this analysis covers, with their centre, and in brackets their mean energies around the 10% and the 90% mark: Pd 4d, 9.8 electrons at −2.99 eV (−3.07 to −2.89); Cu 3d, 9.9 electrons at −2.98 eV (−3.06 to −2.90). Energies are from the Fermi level, and states are counted down to −12 eV. A shell may have gaps between its marks, and a little weight in a distant band can pull either one far out.", "A run for this analysis departs from the ground state's: a moment differs by 0.24 μB. So one of the two isn't converged, or they are in different states. For that reason its figures, which follow, don't count as the crystal's values. States at the Fermi level, per eV and per atom of each element: Sr 4d 0.590, Pd 4d 0.037 and Cu 3d 0.025. So the states there are 69% Sr 4d, 1% Pd 4d and 30% in other orbitals. The d shell of Sr is wide enough to take in part of its neighbours' states, so its share can be too high. All the states, of both spins, per eV and atom: 0.640 at the Fermi level. Below it they average 0.716 over 0.3 eV and 0.620 over 1.5 eV, and above it 0.757 and 1.165. Within 1.5 eV of the Fermi level, and averaged over about 0.1 eV, that density is highest (1.60) at the upper end of that range. It is lowest (0.32) at −0.65 eV.", "The remaining notes are on the crystal's structure and ground state.", "The magnetic order is undecided, since no order with opposed spins was tried. DFT often gives a metal weak moments that the real one lacks, so this one's may not be real."]}, "run_times": {"this_property": ["Our DFT code, r²SCAN single point with density of states, 8 runs (8 atoms, 11×11×11 k-mesh for the density of states, spin-polarised): from 2.0 min (6×6×6 k-mesh) to 4.5 min (9×9×9 k-mesh) on 16 vCPUs (AMD EPYC), summing to 26 min.", "Of these, the runs added for the analysis of the shells (methods run: r²SCAN) used 3.6 vCPU-hours.", "Of these, the runs added for the analysis of the Fermi level (methods run: r²SCAN) used 3.4 vCPU-hours.", "A calculation may also rest on runs that weren't added for it."]}}